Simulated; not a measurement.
{"formula": "LaAuOSe", "space_group": "P4bm", "property": "relaxed structure and formation energy", "method": {"name": "r²SCAN", "program": "dft", "known_error": "On compounds other than oxides and halides in our tests, it missed measured formation enthalpies by 0.06 eV per atom and volumes by 1.6% on average. Its competing phases and elements may have used any of our builds. Put on one zero, their energies agreed within 0.13 meV per atom in nine of ten, but about one magnetic run in fifty ended in another state."}, "notes": ["A learned potential took the relaxation's first steps, and DFT finished it. No distortion of lower symmetry was looked for, except any that an order of spins or orbitals brings, so the crystal may be unstable against one.", "The values with spin–orbit coupling rest on a further run, with no atom moved. All the others leave it out.", "The hull is built from a list of measured and predicted phases of these elements, in the same method. Most of those were relaxed by a learned potential and then loosely by DFT, which in a few left the potential's cell as it was.", "In our tests the cohesive energies of 22 transition metals missed by 0.4 eV per atom on average, and a compound carries its elements' errors in proportion.", "A label such as La1 counts that element's sites, in the structure's order.", "The formation energy is relative to double hcp La, fcc Au, O₂ molecules and trigonal Se.", "In our tests on compounds of Rh, Ir, Pd, Pt or Au with oxygen or a halogen, the gap in r²SCAN was typically 30 to 50% narrower than HSE06's, which may itself be too wide."], "structure": {"cell": {"a": 5.825, "c": 9.503}, "sites": [["La", "2a", 0, 0, 0], ["La", "2b", 0.5, 0, 0.2564], ["Au", "4c", 0.1766, 0.6766, 0.616], ["O", "4c", 0.249, 0.749, 0.1307], ["Se", "2a", 0, 0, 0.4321], ["Se", "2b", 0.5, 0, 0.8396]], "relaxed_in": "r²SCAN", "before_relaxation": {"source": "a calculated one from the Open Quantum Materials Database", "space_group": "P4bm", "cell": {"a": 5.817, "c": 9.5}, "sites": [["La", "2a", 0, 0, 0], ["La", "2b", 0.5, 0, 0.2569], ["Au", "4c", 0.1805, 0.6805, 0.6176], ["O", "4c", 0.2483, 0.7483, 0.1307], ["Se", "2a", 0, 0, 0.4303], ["Se", "2b", 0.5, 0, 0.8424]]}}, "values": {"formation_energy_eV_per_atom": -2.089, "energy_above_hull_meV_per_atom": 81, "cohesive_energy_eV_per_atom": 5.27, "band_gap_eV": 1.51, "gap_is_direct": true, "least_direct_gap_eV": 1.51, "density_g_per_cm3": 8.88, "volume_Å3_per_atom": 20.15, "magnetic_order": "none", "formation_energy_with_spin_orbit_eV_per_atom": -2.08, "band_gap_with_spin_orbit_eV": 1.45, "least_direct_gap_with_spin_orbit_eV": 1.45, "dimensions_of_bonding": 3, "is_polar": true, "nearest_neighbours_Å": {"La–O": 2.37, "Au–Se": 2.58}, "neighbours": {"La1": "4 O at 2.40 Å and 4 Se at 3.29 Å [1 more Se at 4.11 Å]", "La2": "4 O (2 at 2.37 and 2 at 2.39 Å) and 4 Se at 3.36 Å [1 more Se at 3.96 Å]", "Au": "4 Se (1 at 2.58, 2 at 2.77 and 1 at 3.41 Å) and 5 Au (1 at 2.91 and 4 at 3.04 Å)", "O": "4 La (1 at 2.37, 1 at 2.39 and 2 at 2.40 Å)", "Se1": "4 Au at 2.77 Å and 4 La at 3.36 Å", "Se2": "4 Au (2 at 2.58 and 2 at 3.41 Å, the nearest two 69° apart) and 4 La at 3.29 Å"}, "shortest_distances_of_other_pairs_Å": {"La–Au": 3.71, "La–La": 3.8}, "lowest_mixture_of_other_formulas": [{"formula": "La4O4Se3", "space_group": "Amm2", "share_of_atoms": 0.688, "formation_energy_eV_per_atom": -3.128, "structure_is_from": "the Materials Project"}, {"formula": "Au", "share_of_atoms": 0.188}, {"formula": "AuSe", "space_group": "C2/m", "share_of_atoms": 0.125, "formation_energy_eV_per_atom": -0.132, "structure_is_from": "the Materials Project"}], "energy_above_that_mixture_meV_per_atom": 78}, "notes_on_the_results": {"notes": ["Through its 4 O and 4 Se, each La shares faces with 4 La, edges with 4 La and 4 Au, and corners with 4 La and 8 Au. Through its 4 Se, Au shares edges with 4 La and 4 Au, and corners with 8 La and 4 Au (Au–Se–Au 69 to 103°).", "The crystal lies 81 meV per atom above another structure of this formula, one from OQMD in space group Cmme. That structure has a formation energy of −2.171 eV per atom and 20.8 Å³ per atom, and is listed with 8 atoms in its primitive cell. On its own mesh of k-points, that structure's gap is 1.2 eV in r²SCAN.", "No moments survive from a start with parallel spins.", "The band gap is direct, at Γ."]}, "run_times": {"relaxation_and_ground_state": ["The learned potential PET-MAD, first guess at the structure, which DFT may not use (16 atoms): 14 s on 4 vCPUs (AMD EPYC).", "r²SCAN single point, 3 runs (16 atoms): from 14 s (16 k-points) to 44 s (128 k-points) on 4 vCPUs (Intel Xeon), summing to 89 s.", "r²SCAN relaxation (16 atoms, 36 k-points, 6 steps): 35 s on 4 vCPUs (Intel Xeon).", "r²SCAN single point with band energies (16 atoms, 36 k-points, bands at 42 k-points): 20 s on 16 vCPUs (Intel Xeon).", "r²SCAN single point with band energies (16 atoms, 36 k-points, bands at 3 k-points): 23 s on 4 vCPUs (Intel Xeon).", "r²SCAN+SOC single point with band energies (16 atoms, 16 k-points, bands at 10 k-points): 12 s on 16 vCPUs (AMD EPYC).", "Together these used 19 vCPU-minutes."]}}